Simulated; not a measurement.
{"formula": "LiErO2", "space_group": "I4_1/amd", "property": "Seebeck coefficient against doping and temperature", "of": {"carriers": "electrons"}, "method": {"name": "Boltzmann equation at a constant relaxation time, on r²SCAN's bands with spin–orbit coupling", "program": "VASP 6.6.1 and BoltzTraP2 26.3.1", "known_error": "In our only tests with gaps over 1 eV in r²SCAN, on three oxides and TiCoSb, whose gaps reach 2.2 eV, it fell short of all 14 measured coefficients, typically by a third."}, "notes": ["The bands are VASP's, with its own PAW files, since our DFT code can't give spin–orbit coupling with the PAW files that we made to hold 4f in the core. So their gap without the coupling can differ from the ground state's.", "BoltzTraP2 interpolated the bands from 394 k-points that symmetry leaves distinct, and misses further points near the edges by about 1 meV.", "Each mass is that of one parabolic band with as many electrons and the same conductivity or Seebeck coefficient.", "The values without an axis are for grains of all orientations side by side.", "While one sign of carrier conducts, the coefficient depends on how the relaxation time changes with energy, and not on its length. The second set of values has scattering in proportion to the density of states, which in doped crystals missed measurements by more, nearly always falling short, and sometimes had the wrong sign.", "Doping only moves the Fermi level in the static crystal's bands, which is crude at 10²¹ per cm³. Phonon drag and polarons are left out, and whether the crystal can be so doped or so heated isn't calculated.", "The remaining notes are on the crystal's structure and ground state.", "A real form can lie above another if it is made at high pressure or temperature. DFT can also misrank two forms, as r²SCAN puts rutile above anatase, and hcp Co above bcc.", "Er is calculated as trivalent, with its 4f electrons held in the core, so their moment and levels are left out. Its PAW file is pslibrary's, regenerated with an added f projector that was set by agreement with VASP.", "The gap in r²SCAN is usually too narrow, but the 4f levels that are left out, above all Pr's and Tb's, can really lie inside a wide gap, and make the real one narrower still."], "caution": "Some of these results are doubtful; see the notes after them.", "values": {"net_doping_per_cm3": [1e+18, 1e+19, 1e+20, 1e+21], "seebeck_coefficient_microvolt_per_K": {"300 K": [-396, -206, -65, null], "600 K": [-486, -291, -120, null], "900 K": [-542, -346, -165, null]}, "seebeck_coefficient_with_scattering_by_density_of_states_microvolt_per_K": {"300 K": [-346, -163, -41, null], "600 K": [-436, -243, -81, null], "900 K": [-488, -292, -114, null]}, "seebeck_coefficient_by_axis_microvolt_per_K": {"a": {"300 K": [-396, -206, -65, null], "600 K": [-487, -292, -120, null], "900 K": [-544, -348, -167, null]}, "c": {"300 K": [-395, -206, -65, null], "600 K": [-486, -291, -119, null], "900 K": [-541, -344, -162, null]}}, "conductivity_over_relaxation_time_1e18_per_ohm_m_s": {"300 K": [0.06, 0.6, 5.7, null], "600 K": [0.058, 0.58, 5.6, null], "900 K": [0.056, 0.56, 5.4, null]}, "conductivity_over_relaxation_time_by_axis_1e18_per_ohm_m_s": {"a": {"300 K": [0.051, 0.51, 4.9, null], "600 K": [0.05, 0.5, 4.8, null], "900 K": [0.048, 0.48, 4.7, null]}, "c": {"300 K": [0.078, 0.77, 7.3, null], "600 K": [0.075, 0.75, 7.2, null], "900 K": [0.073, 0.72, 7.0, null]}}, "fermi_level_above_the_conduction_band_bottom_eV": {"300 K": [-0.05, 0.02, 0.16, null], "600 K": [-0.16, -0.04, 0.15, null], "900 K": [-0.29, -0.11, 0.12, null]}, "conductivity_mass_in_electron_masses": {"300 K": [0.47, 0.47, 0.5, null], "600 K": [0.48, 0.49, 0.5, null], "900 K": [0.5, 0.5, 0.52, null]}, "seebeck_mass_in_electron_masses": {"300 K": [0.47, 0.47, 0.48, null], "600 K": [0.47, 0.47, 0.48, null], "900 K": [0.49, 0.49, 0.51, null]}, "highest_power_factor_over_relaxation_time_1e10_W_per_m_K2_s": {"300 K": 2.9, "600 K": 9.3, "900 K": 21}, "doping_at_that_power_factor_per_cm3": {"300 K": 3e+19, "600 K": 7e+20, "900 K": 7e+20}, "seebeck_coefficient_at_that_power_factor_microvolt_per_K": {"300 K": -129, "600 K": -54, "900 K": -79}, "with_a_coefficient_of_at_least_100_microvolt_per_K": {"highest_power_factor_over_relaxation_time_1e10_W_per_m_K2_s": {"600 K": 8.0, "900 K": 17}, "doping_at_that_power_factor_per_cm3": {"600 K": 8e+19, "900 K": 3e+20}, "seebeck_coefficient_at_that_power_factor_microvolt_per_K": {"600 K": -132, "900 K": -100}}, "gap_of_these_bands_eV": 4.99}, "structure": {"origin_choice": 2, "cell": {"a": 4.384, "c": 10.214}, "sites": [["Li", "4a", 0, 0.75, 0.125], ["Er", "4b", 0, 0.25, 0.375], ["O", "8e", 0, 0.25, 0.1525]], "relaxed_in": "r²SCAN", "starting_structure": "a measured one from the Crystallography Open Database"}, "ground_state": {"method": "r²SCAN", "program": "our DFT code", "energy_above_hull_meV_per_atom": 18, "magnetic_order_without_4f_moments": "none"}, "notes_on_the_results": {"notes": ["The bands have a gap of 4.99 eV, against a gap of 5.06 eV without spin–orbit coupling. The 4f electrons of Er are held in the core. That leaves out their moments, which would scatter the carriers, and their levels, which may lie in the gap and trap them.", "Within 0.3 eV of their bottom, the conduction bands have minima at Γ (one valley).", "A null Seebeck coefficient at one doping is where the Fermi level would lie over 0.5 eV beyond the gap, which wasn't calculated.", "The highest power factor is sought among the dopings of 10¹⁷ to 10²¹ per cm³ that give the coefficient the carriers' own sign, and leave the Fermi level within 0.5 eV of the gap. At 600 and 900 K it is still rising at one of those limits. At 600 and 900 K its coefficient is under 100 μV/K in size, so the carriers' own conduction of heat would leave a poor thermoelectric.", "The remaining notes are on the crystal's structure and ground state.", "The crystal lies 18 meV per atom above another structure of this formula, one built by analogy with a form of LiDyO₂, in space group Pnma."]}, "run_times": {"this_property": ["VASP, r²SCAN single point, 2 runs (8 atoms): 34 s (75 k-points, light settings) and 72 s (200 k-points) on 4 vCPUs (Intel Xeon).", "VASP, r²SCAN single point with band energies (8 atoms, 128 k-points, bands at 71 k-points): 3.0 min on 4 vCPUs (Intel Xeon).", "VASP, r²SCAN+SOC single point with band energies, 3 runs (8 atoms, 128 k-points): from 9.6 min (bands at 48 k-points) to 21 min (bands at 251 k-points) on 16 vCPUs, summing to 46 min.", "BoltzTraP2, band interpolation and Boltzmann transport (8 atoms, 20 bands, 394 irreducible k-points): 12 s on 4 vCPUs (Intel Xeon).", "BoltzTraP2, band interpolation and search for valleys (8 atoms, 20 bands, 394 irreducible k-points): 4 s on 4 vCPUs (Intel Xeon).", "Together these used 13 vCPU-hours."]}}